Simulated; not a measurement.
{"formula": "AuBrF6", "space_group": "P2_1", "property": "electric field gradients and quadrupole couplings", "method": {"name": "r²SCAN+rVV10", "program": "dft", "known_error": "These runs use's own PAW data, which differ from the ground state's."}, "notes": ["The gradients are for atoms at rest. Vzz is the tensor's principal value of largest size. A coupling is the size of eQVzz/h, for the isotope's tabulated quadrupole moment Q (Stone, IAEA, INDC(NDS)-0833, 2021). A site's number counts its element's sites in the structure's order.", "Spin–orbit coupling is left out, which can move the gradients at and beside Au. In our tests it moved some heavy elements' by next to nothing, and Bi's in Bi₂Se₃ by over half.", "The remaining notes are on the crystal's structure and ground state.", "In our tests on compounds of Rh, Ir, Pd, Pt or Au with oxygen or a halogen, the gap in r²SCAN+rVV10 was typically 30 to 50% narrower than HSE06's, which may itself be too wide."], "structure": {"cell": {"a": 5.158, "b": 5.658, "c": 8.436, "beta": 99.61}, "sites": [["Au", "2a", 0.2521, 0, 0.4056], ["Br", "2a", 0.0317, 0.9854, 0.8312], ["F", "2a", 0.1743, 0.8181, 0.2033], ["F", "2a", 0.1994, 0.7143, 0.871], ["F", "2a", 0.2069, 0.7257, 0.5302], ["F", "2a", 0.3013, 0.2798, 0.2745], ["F", "2a", 0.3076, 0.1446, 0.9267], ["F", "2a", 0.3293, 0.1866, 0.596]], "relaxed_in": "r²SCAN+rVV10", "starting_structure": "a calculated one from the Materials Project"}, "values": {"sites": {"Au": {"Vzz_1e21_V_per_m2": -27.3, "asymmetry": 0.06, "Vzz_axis": "at 88° to its shortest bond (to F)", "isotope": "197Au", "quadrupole_coupling_size_MHz": 361, "highest_NQR_line_MHz": 181}, "Br": {"Vzz_1e21_V_per_m2": -158, "asymmetry": 0.1, "isotope": "79Br", "quadrupole_coupling_size_MHz": 1178, "highest_NQR_line_MHz": 590}, "F1": {"Vzz_1e21_V_per_m2": 18.1, "asymmetry": 0.52}, "F2": {"Vzz_1e21_V_per_m2": 30.4, "asymmetry": 0.21}, "F3": {"Vzz_1e21_V_per_m2": 26.0, "asymmetry": 0.03}, "F4": {"Vzz_1e21_V_per_m2": 17.7, "asymmetry": 0.69}, "F5": {"Vzz_1e21_V_per_m2": 30.3, "asymmetry": 0.23}, "F6": {"Vzz_1e21_V_per_m2": 26.5, "asymmetry": 0.04}}}, "ground_state": {"method": "r²SCAN+rVV10", "program": "dft", "energy_above_hull_meV_per_atom": 0, "magnetic_order": "none"}, "notes_on_the_results": {"notes": ["Among the atoms of Au, Vzz lies along 2 different directions.", "By Löwdin's projections in the DFT code, Au's d orbitals hold 8.82 electrons, and dxy + dx²−y² − (dxz + dyz)/2 − dz² is −0.91, with z along the axis of Vzz. These counts move charge from anions to cations, so they compare only between sites with like neighbours, and to about 0.03 electron. A positive imbalance makes Vzz more positive, but uneven p orbitals, which aren't counted, often outweigh it.", "The gradient at Au is less sure than the known error says. Those of linear gold(I) were 11 to 38% too small, and those of square-planar gold(III) up to 1.9 mm/s off, most of all where the measured one is near zero."]}, "run_times": {"this_property": ["r²SCAN+rVV10 single point with electric field gradients (16 atoms, 168 k-points): 51 s on 4 vCPUs (Intel Xeon).", "r²SCAN+rVV10 single point (16 atoms, 168 k-points): 22 s on 16 vCPUs (AMD EPYC).", "Together these used 9.3 vCPU-minutes."]}}